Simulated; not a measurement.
{"series": "Wet etching by water, with 3 further water molecules: PO(OH)₂ bound to a bridge", "what_changes": "the group that leaves", "about": "These values are gathered from the members' own records, and the series may have further members that aren't given here. A pair of members is compared in the methods that have both. The methods disagree on it if two put it in opposite orders, each by more than any stated margin, and it's otherwise too close to tell if one is within that margin. Signs are counted likewise. A percentage is null where the mean size is within the margin. Agreement between methods doesn't show that they're right.", "quantities": [{"quantity": "the free-energy barrier at 25 °C, in kJ/mol, as the largest rise from the separate reactants, their complex or an intermediate", "methods_and_checks": ["Each cluster is a free molecule, whose name gives the bond that breaks after a dash, or as atoms 1 and 2 of its SMILES, and one step's rate isn't a film's etch rate. The functionals' values are def2-TZVPD single points by PySCF 2.15.1, in SMD water unless another continuum is named, on B3LYP-D4's structures, which a learned potential proposed, and with B3LYP-D4's vibrations. Any CCSD(T) is Psi4 1.11's DLPNO, with MP2's correction to the basis limit and ωB97M-V's solvation. The separate reactants are the cluster alone, and the etchant with its waters, each at 1 mol/L but for water, which is pure. Every method's barrier is along the path whose top is the lowest found by ωB97M-V, though it may start from a minimum beside that path, and every method's highest free energy is on that same path, which needn't be the lowest by the other methods. These calculations missed their check against measurements. ωB97M-V's barriers are 13 kJ/mol (17%) off on average for molecules in water, and order 49 of 53 clearly different pairs rightly, but its differences are about as far off as the measured ones are large. Against films' etch rates it's 27 kJ/mol (30%) off for Si, Ge and their compounds, and 44 (54%) too low for metals' oxides. It orders only 24 of 35 clear pairs of films rightly, and wrongly makes nitride faster than silica in dilute HF, and Ge slower than Si in H₂O₂."], "members": [{"member": "PO(OH)₂–OSi(OH)₃", "note": "Associative.", "ωB97M-V": 137.9, "PBE0-D3(BJ)": 139.3, "r²SCAN-D4": 133.3, "LC-ωPBE-D3(BJ)": 134.9, "ωB97M-V in C-PCM": 147.8}, {"member": "PO(OH)₂–OPO(OH)₂", "note": "Direct.", "ωB97M-V": 103.3, "PBE0-D3(BJ)": 107.8, "r²SCAN-D4": 102.8, "LC-ωPBE-D3(BJ)": 101.9, "CCSD(T)": 107.6, "ωB97M-V in C-PCM": 108.9}], "agreement": {"margin": 4.0, "all methods": {"on_each_member's_sign": {"agree": 2, "disagree": 0}, "on_each_pair's_order": {"agree": 1, "disagree": 0}}, "PBE0-D3(BJ) against ωB97M-V": {"on_each_member's_sign": {"agree": 2, "disagree": 0}, "on_each_pair's_order": {"agree": 1, "disagree": 0}, "mean_difference": 2.95, "mean_absolute_difference_as_percent_of_the_mean_size": 2.4, "mean_absolute_difference_in_changes_between_members_as_percent_of_their_mean_size": 9.0}, "r²SCAN-D4 against ωB97M-V": {"on_each_member's_sign": {"agree": 2, "disagree": 0}, "on_each_pair's_order": {"agree": 1, "disagree": 0}, "mean_difference": -2.55, "mean_absolute_difference_as_percent_of_the_mean_size": 2.1, "mean_absolute_difference_in_changes_between_members_as_percent_of_their_mean_size": 11.8}, "LC-ωPBE-D3(BJ) against ωB97M-V": {"on_each_member's_sign": {"agree": 2, "disagree": 0}, "on_each_pair's_order": {"agree": 1, "disagree": 0}, "mean_difference": -2.2, "mean_absolute_difference_as_percent_of_the_mean_size": 1.8, "mean_absolute_difference_in_changes_between_members_as_percent_of_their_mean_size": 4.6}, "ωB97M-V in C-PCM against ωB97M-V": {"on_each_member's_sign": {"agree": 2, "disagree": 0}, "on_each_pair's_order": {"agree": 1, "disagree": 0}, "mean_difference": 7.75, "mean_absolute_difference_as_percent_of_the_mean_size": 6.4, "mean_absolute_difference_in_changes_between_members_as_percent_of_their_mean_size": 12.4}}}, {"quantity": "the path's highest free energy above the separate reactants at 25 °C, in kJ/mol", "methods_and_checks": ["Each cluster is a free molecule, whose name gives the bond that breaks after a dash, or as atoms 1 and 2 of its SMILES, and one step's rate isn't a film's etch rate. The functionals' values are def2-TZVPD single points by PySCF 2.15.1, in SMD water unless another continuum is named, on B3LYP-D4's structures, which a learned potential proposed, and with B3LYP-D4's vibrations. Any CCSD(T) is Psi4 1.11's DLPNO, with MP2's correction to the basis limit and ωB97M-V's solvation. The separate reactants are the cluster alone, and the etchant with its waters, each at 1 mol/L but for water, which is pure. Every method's barrier is along the path whose top is the lowest found by ωB97M-V, though it may start from a minimum beside that path, and every method's highest free energy is on that same path, which needn't be the lowest by the other methods. These calculations missed their check against measurements. ωB97M-V's barriers are 13 kJ/mol (17%) off on average for molecules in water, and order 49 of 53 clearly different pairs rightly, but its differences are about as far off as the measured ones are large. Against films' etch rates it's 27 kJ/mol (30%) off for Si, Ge and their compounds, and 44 (54%) too low for metals' oxides. It orders only 24 of 35 clear pairs of films rightly, and wrongly makes nitride faster than silica in dilute HF, and Ge slower than Si in H₂O₂."], "members": [{"member": "PO(OH)₂–OSi(OH)₃", "ωB97M-V": 114.3, "PBE0-D3(BJ)": 105.6, "r²SCAN-D4": 97.8, "LC-ωPBE-D3(BJ)": 110.4, "ωB97M-V in C-PCM": 126.2}, {"member": "PO(OH)₂–OPO(OH)₂", "ωB97M-V": 64.3, "PBE0-D3(BJ)": 56.7, "r²SCAN-D4": 49.8, "LC-ωPBE-D3(BJ)": 59.4, "CCSD(T)": 73.9, "ωB97M-V in C-PCM": 76.6}], "agreement": {"margin": 4.0, "all methods": {"on_each_member's_sign": {"agree": 2, "disagree": 0}, "on_each_pair's_order": {"agree": 1, "disagree": 0}}, "PBE0-D3(BJ) against ωB97M-V": {"on_each_member's_sign": {"agree": 2, "disagree": 0}, "on_each_pair's_order": {"agree": 1, "disagree": 0}, "mean_difference": -8.15, "mean_absolute_difference_as_percent_of_the_mean_size": 9.1, "mean_absolute_difference_in_changes_between_members_as_percent_of_their_mean_size": 2.2}, "r²SCAN-D4 against ωB97M-V": {"on_each_member's_sign": {"agree": 2, "disagree": 0}, "on_each_pair's_order": {"agree": 1, "disagree": 0}, "mean_difference": -15.5, "mean_absolute_difference_as_percent_of_the_mean_size": 17.4, "mean_absolute_difference_in_changes_between_members_as_percent_of_their_mean_size": 4.0}, "LC-ωPBE-D3(BJ) against ωB97M-V": {"on_each_member's_sign": {"agree": 2, "disagree": 0}, "on_each_pair's_order": {"agree": 1, "disagree": 0}, "mean_difference": -4.4, "mean_absolute_difference_as_percent_of_the_mean_size": 4.9, "mean_absolute_difference_in_changes_between_members_as_percent_of_their_mean_size": 2.0}, "ωB97M-V in C-PCM against ωB97M-V": {"on_each_member's_sign": {"agree": 2, "disagree": 0}, "on_each_pair's_order": {"agree": 1, "disagree": 0}, "mean_difference": 12.1, "mean_absolute_difference_as_percent_of_the_mean_size": 13.5, "mean_absolute_difference_in_changes_between_members_as_percent_of_their_mean_size": 0.8}}}, {"quantity": "the free energy of the whole reaction with the neutral reagent, between separate molecules with no explicit water at 25 °C, in kJ/mol", "methods_and_checks": ["Each cluster is a free molecule, whose name gives the bond that breaks after a dash, or as atoms 1 and 2 of its SMILES, and one step's rate isn't a film's etch rate. The functionals' values are def2-TZVPD single points by PySCF 2.15.1, in SMD water unless another continuum is named, on B3LYP-D4's structures, which a learned potential proposed, and with B3LYP-D4's vibrations. Any CCSD(T) is Psi4 1.11's DLPNO, with MP2's correction to the basis limit and ωB97M-V's solvation. The separate reactants are the cluster alone, and the etchant with its waters, each at 1 mol/L but for water, which is pure.", "Against eight measured equilibria, ωB97M-V's net reactions are 28 kJ/mol (109%) too favourable for the four in which HF replaces a borate's OH, and 6 (47%) off on average for the rest."], "members": [{"member": "PO(OH)₂–OSi(OH)₃", "ωB97M-V": -7.4, "PBE0-D3(BJ)": -7.0, "r²SCAN-D4": -8.4, "LC-ωPBE-D3(BJ)": -5.6, "CCSD(T)": -5.8, "ωB97M-V in C-PCM": -5.6}, {"member": "PO(OH)₂–OPO(OH)₂", "ωB97M-V": -27.7, "PBE0-D3(BJ)": -26.0, "r²SCAN-D4": -27.0, "LC-ωPBE-D3(BJ)": -25.9, "CCSD(T)": -26.2, "ωB97M-V in C-PCM": -25.3}], "agreement": {"margin": 4.0, "all methods": {"on_each_member's_sign": {"agree": 2, "disagree": 0}, "on_each_pair's_order": {"agree": 1, "disagree": 0}}, "PBE0-D3(BJ) against ωB97M-V": {"on_each_member's_sign": {"agree": 2, "disagree": 0}, "on_each_pair's_order": {"agree": 1, "disagree": 0}, "mean_difference": 1.05, "mean_absolute_difference_as_percent_of_the_mean_size": 6.0, "mean_absolute_difference_in_changes_between_members_as_percent_of_their_mean_size": 6.4}, "r²SCAN-D4 against ωB97M-V": {"on_each_member's_sign": {"agree": 2, "disagree": 0}, "on_each_pair's_order": {"agree": 1, "disagree": 0}, "mean_difference": -0.15, "mean_absolute_difference_as_percent_of_the_mean_size": 4.8, "mean_absolute_difference_in_changes_between_members_as_percent_of_their_mean_size": 8.4}, "LC-ωPBE-D3(BJ) against ωB97M-V": {"on_each_member's_sign": {"agree": 2, "disagree": 0}, "on_each_pair's_order": {"agree": 1, "disagree": 0}, "mean_difference": 1.8, "mean_absolute_difference_as_percent_of_the_mean_size": 10.3, "mean_absolute_difference_in_changes_between_members_as_percent_of_their_mean_size": 0.0}, "CCSD(T) against ωB97M-V": {"on_each_member's_sign": {"agree": 2, "disagree": 0}, "on_each_pair's_order": {"agree": 1, "disagree": 0}, "mean_difference": 1.55, "mean_absolute_difference_as_percent_of_the_mean_size": 8.8, "mean_absolute_difference_in_changes_between_members_as_percent_of_their_mean_size": 0.5}, "ωB97M-V in C-PCM against ωB97M-V": {"on_each_member's_sign": {"agree": 2, "disagree": 0}, "on_each_pair's_order": {"agree": 1, "disagree": 0}, "mean_difference": 2.1, "mean_absolute_difference_as_percent_of_the_mean_size": 12.0, "mean_absolute_difference_in_changes_between_members_as_percent_of_their_mean_size": 3.0}}}]}